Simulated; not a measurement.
{"formula": "C14H12O8SZn", "space_group": "P2/c", "property": "effective masses", "method": {"name": "r²SCAN+rVV10 without spin–orbit coupling or phonons, as the bare bands' conductivity masses, averaged over each edge's carriers at 300 K", "program": "The DFT code and BoltzTraP2 26.3.1"}, "notes": ["A carrier's mass is the harmonic mean over directions.", "The distance to the next band is the least at one k-point, among the states within 0.1 eV of the edge.", "A density-of-states mass gives the effective density of states at 300 K, and can lie under the conductivity mass where a band isn't parabolic.", "Values are capped at 50 mₑ. A heavier mass is only rough, and the interpolation's noise can make it far too light.", "Coordinates of k are in the reciprocal axes of the conventional cell.", "The remaining notes are on the crystal's structure and ground state.", "The gap in r²SCAN+rVV10 is typically 20 to 30% too narrow, by our tests."], "caution": "Some of these results are doubtful; see the notes after them.", "structure": {"cell": {"a": 13.032, "b": 4.922, "c": 12.026, "beta": 116.23}, "sites": [["Zn", "2e", 0, 0.0423, 0.25], ["H", "4g", 0.0712, 0.2388, 0.6028], ["H", "4g", 0.0992, 0.4001, 0.7302], ["H", "4g", 0.1357, 0.3251, 0.1149], ["H", "4g", 0.2879, 0.0094, 0.2502], ["H", "4g", 0.3236, 0.4887, 0.9057], ["H", "4g", 0.4751, 0.1747, 0.039], ["C", "4g", 0.1346, 0.3642, 0.4292], ["C", "4g", 0.2117, 0.2976, 0.1014], ["C", "4g", 0.2222, 0.4341, 0.0053], ["C", "4g", 0.2958, 0.118, 0.176], ["C", "4g", 0.316, 0.3846, 0.981], ["C", "4g", 0.39, 0.0762, 0.1524], ["C", "4g", 0.4008, 0.2065, 0.0555], ["O", "4g", 0.0711, 0.229, 0.6854], ["O", "4g", 0.0688, 0.2531, 0.4659], ["O", "4g", 0.1287, 0.3059, 0.3223], ["O", "4g", 0.4567, 0.2917, 0.8245], ["S", "2f", 0.5, 0.8542, 0.25]], "relaxed_in": "r²SCAN+rVV10", "starting_structure": "a measured one from the Crystallography Open Database"}, "values": {"electron_mass_mₑ": 12, "electron_masses_by_direction_mₑ": {"at 8° from the normal to the bc plane": 5.7, "along b": 24, "at 8° from c": 32}, "electron_density_of_states_mass_mₑ": 8.0, "effective_density_of_conduction_states_at_300_K_per_cm3": 5.7e+20, "conduction_bottom_at": "zone-boundary point k = (0, 0.5, 0)", "distance_to_the_next_conduction_band_eV": 0.0, "hole_mass_mₑ": 6.0, "hole_masses_by_direction_mₑ": {"along b": 2.1, "at 19° from the normal to the bc plane": "over 50", "at 19° from c": "over 50"}, "hole_density_of_states_mass_mₑ": 9.4, "effective_density_of_valence_states_at_300_K_per_cm3": 7.3e+20, "valence_top_at": "zone-boundary point k = (0, 0.5, 0)", "distance_to_the_next_valence_band_eV": 0.0}, "ground_state": {"method": "r²SCAN+rVV10", "program": "dft", "energy_above_hull_meV_per_atom": 194, "magnetic_order": "none"}, "notes_on_the_results": {"notes": ["Holes, whose edge lies at the zone-boundary point k = (0, 0.5, 0): 2.07 mₑ along b, 75 at 19° from the normal to the bc plane and 400 at 19° from c, with a harmonic mean of 6.01. Their density-of-states mass, with all bands and valleys, is 9.45 mₑ. Two bands meet at the edge, to within 5 meV."], "on_the_method": {"known_error": "We have no test on bands as narrow as its electrons' and holes', whose masses depend strongly on the functional, and whose real carriers often hop as small polarons."}}, "run_times": {"this_property": ["r²SCAN+rVV10 single point with band energies, 5 runs (72 atoms, 16 k-points): from 21 s (bands at 35 k-points) to 87 s (bands at 320 k-points) on 16 vCPUs (AMD EPYC), summing to 4.2 min.", "BoltzTraP2, band interpolation and Boltzmann transport (72 atoms, 12 bands, 170 irreducible k-points): 4 s on 4 vCPUs (Intel Xeon).", "Together these used 68 vCPU-minutes."]}}